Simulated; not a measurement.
{"formula": "YbSiO3", "space_group": "Pm-3m", "property": "Bader charges", "method": {"name": "r²SCAN, with Bader's analysis of the density", "program": "our DFT code", "known_error": "In our tests on over 100 crystals, our DFT code's and VASP's mean charges of an element differed by 0.01 e in the median, and by about 0.3 e at most, in perchlorates, where our DFT code's match a calculation with all the electrons."}, "notes": ["A Bader charge is not an oxidation state: in a salt it's usually smaller, and in an alloy it also counts how the atoms share the space.", "Our own script averages the atoms' charges, and gives any maximum of the density on a bond between two like atoms of a non-metal or metalloid to those atoms.", "Electrons between the atoms, as in an electride, count as an atom's unless the density has a maximum there.", "The values leave out spin–orbit coupling.", "The remaining notes are on the crystal's structure and ground state.", "r²SCAN binds trivalent Yb too weakly, by about 0.6 eV for each Yb atom beyond its usual error, and divalent YbCl₂ by 0.4, in our tests against measurement."], "caution": "The crystal's structure or ground state is in some doubt; see the notes after the results.", "structure": {"cell": {"a": 3.605}, "sites": [["Yb", "1a", 0, 0, 0], ["Si", "1b", 0.5, 0.5, 0.5], ["O", "3c", 0, 0.5, 0.5]], "relaxed_in": "r²SCAN", "starting_structure": "a calculated one from the Open Quantum Materials Database"}, "values": {"mean_charges_e": {"Yb": 1.61, "Si": 3.33, "O": -1.65}, "mean_basin_volumes_Å3": {"Yb": 12.5, "Si": 2.6, "O": 10.6}}, "ground_state": {"method": "r²SCAN", "program": "our DFT code", "energy_above_hull_meV_per_atom": 254, "magnetic_order": "none"}, "notes_on_the_results": {"notes": ["The remaining notes are on the crystal's structure and ground state.", "Another structure of this formula, one built by analogy with a form of CaSiO₃, in space group P-1, lies 227 meV per atom below the crystal.", "r²SCAN puts ytterbium's filled 4f states too high, which often closes a gap. In that functional the crystal's electrons nearly fill whole bands, so the real one may well be a semiconductor.", "Spin–orbit coupling takes the ground state's density of states at the Fermi level from 0.21 to 0.00 per eV per atom."]}, "run_times": {"this_property": ["Our DFT code, r²SCAN single point with Bader charges (5 atoms, 2,048 k-points): 13 s on 4 vCPUs (Intel Xeon)."]}}